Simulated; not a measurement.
{"formula": "Zr4NiP", "space_group": "P4/mcc", "property": "surface energy and work function", "of": {"face": "(1 0 1)", "termination": "2 Zr, with NiP at 0.37 Å beneath it as cut"}, "method": {"name": "r²SCAN on a slab", "program": "dft", "known_error": "In our r²SCAN tests, work functions were 0.2 eV too low on average and up to 0.7 (37 faces of 16 crystals), and five elements' mean surface energies within 21% of measurement; compounds' are untested."}, "notes": ["The slab has no spin, so any moment that Ni would take up at the face is left out.", "The surface stress is rough: in our test on one face of a metal, it went from 0.8 to 1.9 N/m with the mesh and the thickness.", "The slab is bare and stoichiometric. A learned potential (PET-OMat) chose its cut and starting positions, from which r²SCAN relaxed it. A reconstruction may have been missed, and no other thickness was tried."], "values": {"surface_energy_J_per_m2": 1.8, "work_function_eV": 3.44, "tensile_surface_stress_averaged_over_directions_N_per_m": 2.1, "outer_atoms_move_out_from_slab_middle_A": {"Zr": -0.15}}, "structure": {"cell": {"a": 6.45, "c": 5.35}, "sites": [["Zr", "8m", 0.1589, 0.3384, 0], ["Ni", "2a", 0, 0, 0.25], ["P", "2c", 0.5, 0.5, 0.25]], "relaxed_in": "r²SCAN", "starting_structure": "a calculated one from the Materials Project", "slab": {"atoms": 36, "thickness_A": 12.4, "surface_cell": {"a": 6.45, "b": 8.38, "gamma": 90.0}}}, "ground_state": {"method": "r²SCAN", "program": "dft", "energy_above_hull_meV_per_atom": 84, "magnetic_order": "none"}, "notes_on_the_results": {"notes": ["The cut breaks 33.3 Zr–Zr (2.92 to 3.44 Å), 7.4 Zr–Ni (2.76 Å), 7.4 Zr–P (2.78 Å), 1.9 Ni–Ni (2.68 Å) and 1.9 P–P (2.68 Å) bonds per nm², for the two new faces together."]}, "run_times": {"this_property": ["The learned potential PET-OMat, first guess at the structure, which DFT may not use (12 atoms): 7 s on 4 vCPUs (AMD EPYC).", "The learned potential PET-OMat, screening and relaxations of candidate slabs, 4 runs (at most 112 atoms): from 29 s (1 face) to 2.2 min (13 faces) on 16 vCPUs, summing to 3.9 min.", "r²SCAN relaxation in a fixed cell, 4 runs (cell with vacuum): from 68 s (24 atoms, 36 k-points, 6 steps) to 2.2 min (48 atoms, 16 k-points, 6 steps) on 16 vCPUs (Intel Xeon), summing to 6.3 min.", "r²SCAN relaxation in a fixed cell (24 atoms, 42 k-points, cell with vacuum, 5 steps): 70 s on 4 vCPUs (AMD EPYC 9R45).", "r²SCAN single point (36 atoms, 63 k-points, cell with vacuum): 4 s on one H100 GPU.", "r²SCAN single point, 3 runs: from 54 s (24 atoms, 468 k-points) to 1.8 min (12 atoms, 1,008 k-points) on 4 vCPUs, summing to 4.0 min.", "r²SCAN single point, 5 runs: from 13 s (12 atoms, 1,053 k-points) to 73 s (24 atoms, 99 k-points, cell with vacuum) on 16 vCPUs, summing to 3.8 min.", "Together these used 4.1 vCPU-hours and 4 s of an H100.", "These runs were for 5 cuts of its faces together."]}}